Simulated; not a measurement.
{"property": "adsorption energy", "adsorbate": "C6H6", "adsorbate_name": "benzene", "adsorbate_formula": "C6H6", "surface": "bare Rh(111)", "series": ["Adsorption of substituted benzenes on bare Rh(111), changing the substituent", "Adsorption of aromatic rings on bare Rh(111), changing the ring", "Adsorption of C6H6 on the close-packed faces of bare metals, changing the metal"], "definition": "The energy of the slab with one adsorbate, less those of the relaxed clean slab and the free adsorbate, so that a negative one means binding. It has no zero-point, thermal or spin–orbit term.", "method": "Plane-wave PAW DFT, with a dipole correction and Gaussian smearing of 0.2 eV, extrapolated to none. r²SCAN+rVV10 relaxed the slabs at a cutoff of 570 eV with a shifted 2×2 mesh, and their energies are single points with a Γ-centred 3×3 mesh. rev-vdW-DF2 and vdW-DF2 each relaxed the lowest structure and its references again, with no search of its own (so a looser form may be lower in it) and with the slab scaled to its own lattice, at 510 eV (570 for vdW-DF2). The free adsorbate is in a box, at Γ with 0.01 eV of smearing, relaxed from a conformer that the learned potential OrbMol chose. The DFT code's cutoffs are the middle of a smooth edge, and its single points have its search for lower electronic states. The slab's runs have no spin, though r²SCAN+rVV10 would lower the clean one's free energy at this smearing by 0.10 eV by making it magnetic, which is probably an artefact.", "slab": "The slab was cut from the bulk crystal, with 4 atomic layers. The lowest 2 are held at the bulk's places. Its cell has 64 Rh, and one adsorbate on one side, which is 1.01 per nm².", "search": "The learned potential PET-MAD with D3 and another learned potential proposed poses from 240 starts and 50 further moves. DFT took a few steps in 3 trials, and went on to relax 2. The search was for the whole molecule, and didn't look for its reactions, whose products may lie much lower. Starts were put in contact, so a barrier may lie between the gas and a structure here.", "known_errors": "Against 16 measured energies of NH₃ and small organic molecules on Cu, Ag, Au and Pt, r²SCAN+rVV10 failed our check. It missed them by 0.22 eV on average (31% of their mean), always binding too strongly, and changes between like cases by 0.22 eV (42%). The other methods' errors in the energies were 11% in rev-vdW-DF2, 34% in vdW-DF2 and 55% in RPBE (4 cases). Against the RPA on its own structures, on Cu, Ru, Mo and TiN, r²SCAN+rVV10 bound molecules more strongly by 0.42 eV on average (44%, in 38 cases), and atoms and radicals by 0.45 eV (12%, in 17). rev-vdW-DF2 did so by 21% and 13%. In 70 random cases, two searches that were at least as thorough as this one differed by over 0.05 eV in five (by up to 1.2 eV, or about 50%), and in a sixth only one of them found a minimum with the molecule whole. So a lower structure is missed in a few per cent or more. In 25 cases, 1.3 to 2 times the area moved the energy by 0.02 eV on average (1%), and 0.19 at most. On ten metallic faces two more held layers moved CO's and O's energies by 0.06 eV on average (2%), and by 0.13 at most.", "adsorption_energy_eV": {"r²SCAN+rVV10": -2.8, "rev-vdW-DF2": -2.41, "vdW-DF2": -0.8}, "agreement": "The 3 functionals agree on the sign. They span 2.00 eV, or 71% of r²SCAN+rVV10's value.", "log10_of_the_desorption_rate_per_s": {"about": "Only an estimate, which takes the binding energy for the barrier. Its prefactor of 1e16 per second is assumed, and could be off by two or three powers of ten. Each 0.1 eV of error in the energy is about another, and r²SCAN+rVV10 mostly binds too strongly, so the true rate is probably higher, and may lie outside the range. A reaction may come first.", "150 °C": {"r²SCAN+rVV10": -17, "range_over_the_functionals": [-17, 6]}, "300 °C": {"r²SCAN+rVV10": -9, "range_over_the_functionals": [-9, 9]}}, "in_r²SCAN+rVV10": {"geometry": {"about": "A bond here is a distance within 0.4 Å of the sum of two covalent radii, or 0.3 Å with H.", "binding": "6 of its C are each bonded to 1 Rh of the surface.", "bonds_to_the_surface": {"adsorbate C (which had bonds to 2 C and 1 H) to surface Rh": {"ang": [2.17, 2.17, 2.17, 2.17, 2.17, 2.17], "bond_index_ICOBI": [0.38, 0.38, 0.38, 0.38, 0.38, 0.38]}}, "height_of_its_lowest_C_over_the_outermost_Rh_ang": 2.17, "its_most_changed_bonds_free_and_adsorbed_ang": {"C–C": [[1.39, 1.456], [1.39, 1.456], [1.39, 1.455], [1.39, 1.426]]}, "largest_move_in_the_slab_but_for_H_ang": {"Rh": 0.18}, "shortest_distance_to_its_periodic_images_ang": 5.78}, "parts_of_the_energy_eV": {"straining_the_slab": 0.39, "straining_the_adsorbate": 0.96, "between_its_periodic_images_without_the_slab": 0.0, "joining_the_two_in_those_shapes": -4.15}, "rVV10's_term_within_the_whole_eV": -0.71, "bader_charges_e": {"net_on_the_adsorbate's_atoms": -0.16, "at_its_closest_bonds_before_and_after": {"adsorbate C (which had bonds to 2 C and 1 H)": [-0.01, -0.08], "surface Rh": [-0.06, 0.08]}}, "dipole_of_the_free_adsorbate_debye": 0.0, "work_function_clean_and_covered_eV": [5.23, 4.19], "d_band_centre_of_the_clean_site_from_the_fermi_level_eV": {"Rh": -1.91}, "structure": {"about": "In Å, from the slab's nearest atom, with z along the outward normal.", "cell_ang": [[10.714, 0.0, 0.0], [-5.357, 9.279, 0.0], [0.0, 0.0, 27.0]], "adsorbate": ["C 1.44 -1.59 2.02", "C 0.71 -0.33 2.02", "C -0.71 -0.33 2.02", "C -1.44 -1.59 2.02", "C -0.73 -2.83 2.02", "C 0.73 -2.83 2.02", "H 2.47 -1.58 2.38", "H 1.24 0.55 2.38", "H -1.24 0.55 2.38", "H -2.47 -1.58 2.38", "H -1.23 -3.72 2.38", "H 1.23 -3.72 2.38"], "nearest_atoms_of_the_slab": ["Rh 0.00 0.00 0.00", "Rh -1.37 -2.38 0.00", "Rh 1.38 -2.38 0.00", "Rh -2.71 -0.02 -0.19", "Rh 0.00 -4.72 -0.20", "Rh 2.71 -0.02 -0.20", "Rh 1.34 2.30 -0.18", "Rh -2.69 -4.69 -0.18", "Rh -1.34 2.31 -0.18", "Rh -4.04 -2.37 -0.18", "Rh 4.04 -2.37 -0.18", "Rh 2.70 -4.69 -0.18"]}}, "as_the_other_functionals_relaxed_it": {"rev-vdW-DF2": {"lattice_longer_by_percent": 0.6, "bond_from_its_C_to_Rh_ang": 2.18}, "vdW-DF2": {"lattice_longer_by_percent": 4.3, "bond_from_its_C_to_Rh_ang": 2.3}}, "orbital_levels_from_the_vacuum_eV": {"about": "An empty level within 1.2 eV of the vacuum is left out.", "r²SCAN+rVV10": {"free_adsorbate": {"highest_filled": -6.51}}}, "runs_below": "They are those on the slab with its adsorbate, and any that ran out of memory. The references' had like inputs, and are left out with their warnings. The first steps were stopped after six on purpose, which the DFT code can call a failure.", "run_times": ["relaxations with a learned potential, and not DFT (76 atoms): 19 s on one shared H100.", "search for poses with the learned potential PET-MAD-S 1.6.0 and D3 (76 atoms): 796 s on 16 vCPUs (AMD EPYC).", "r²SCAN+rVV10 first steps from several poses in the DFT code (76 atoms): 738 s on 8 vCPUs (AMD EPYC).", "r²SCAN+rVV10 single point, 2 runs (76 atoms): 472 to 834 s each on 8 vCPUs (AMD EPYC).", "rev-vdW-DF2 relaxation (76 atoms): 140 s on 8 vCPUs (AMD EPYC).", "rev-vdW-DF2 single point (76 atoms): 134 s on 8 vCPUs (AMD EPYC).", "vdW-DF2 relaxation (76 atoms): 221 s on 8 vCPUs (AMD EPYC).", "vdW-DF2 single point (76 atoms): 140 s on 8 vCPUs (AMD EPYC)."]}